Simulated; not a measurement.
{"formula": "Sr2Sb", "space_group": "P4/nmm", "property": "band gap", "method": {"name": "HSE06, without phonons or spin–orbit coupling", "program": "dft", "known_error": "We have no test on such magnets, and in our tests on 44 magnetic insulators of 3d metals HSE06 missed the measured gap by 0.7 eV on average."}, "notes": ["Whether the gap is direct is judged in the zone of the magnetic cell, which is twice as large as the crystal's primitive cell and folds its bands.", "HSE06 with spin–orbit coupling isn't set up here for magnets.", "Spin–orbit coupling, which is left out, may change this gap.", "The remaining notes are on the crystal's structure and ground state.", "r²SCAN+rVV10 can choose the wrong magnetic order, or give one to a crystal that really has none."], "structure": {"origin_choice": 2, "cell": {"a": 4.94, "c": 9.032}, "sites": [["Sr", "2a", 0.75, 0.25, 0], ["Sr", "2c", 0.25, 0.25, 0.3571], ["Sb", "2c", 0.25, 0.25, 0.7298]], "relaxed_in": "r²SCAN+rVV10", "starting_structure": "a calculated one from the Alexandria database"}, "values": {"band_gap_eV": 0.4, "gap_type": "indirect", "least_direct_gap_eV": 0.69, "band_gap_with_spin_orbit_eV": null, "sizes_of_the_largest_moments_within_atomic_spheres_μB": {"Sr": 0.22}}, "ground_state": {"method": "r²SCAN+rVV10", "program": "dft", "energy_above_hull_meV_per_atom": 64, "band_gap_eV": 0.25, "band_gap_with_spin_orbit_eV": 0.24, "magnetic_order": "antiferromagnetic"}, "notes_on_the_results": {"notes": ["The remaining notes are on the crystal's structure and ground state.", "Another structure of this formula, one from the Materials Project in space group I4/mmm, lies 33 meV per atom below the crystal."]}, "run_times": {"this_property": ["HSE06 single point with band energies, 3 runs (12 atoms, 18 k-points, spin-polarised): from 34 s (bands at 6 k-points) to 44 s (bands at 7 k-points) on 16 vCPUs (Intel Xeon), summing to 2.0 min."]}}